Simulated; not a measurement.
{"molecule": "AsCl2(OiPr)", "what": "The cross section and rate for the ionisation of dichloro(isopropoxy)arsine by electrons, with its polarisability, in the gas", "formula": "C3H7AsCl2O", "ligands": {"OiPr": "isopropoxo"}, "about": "Each species is calculated as one molecule in vacuum, in its lowest form found. Molecules are chosen to fill series, and some have never been made.", "series": ["The ions of MCl2(OiPr), in the gas", "The ions of As(OiPr)X2, in the gas", "The ions of AsCl2X, in the gas"], "method": {"structure": "The lowest form found of the neutral, a singlet, from starts that the learned potential OrbMol-v2 proposed. It was relaxed in ωB97X-D3(BJ), in PySCF.", "cross_section": "The binary-encounter-Bethe (BEB) model of Kim and Rudd (Phys. Rev. A 50, 3954), a formula with no fitted constant, on the binding and kinetic energies of Hartree–Fock orbitals from PySCF 2.15.1. Those are in def2-TZVP. The level with the largest share (94%) of the orbital that ωB97X-D3(BJ)'s ion lacks is moved to ωB97M-V's vertical ionisation energy, as is any that lies above that, and the others keep Hartree–Fock's energies, which are often too deep. The rates depend strongly on those levels, so they're rougher than the peak. It's the total over all the ions that a collision gives, but leaves out excitation followed by autoionisation. Orbitals of like energies are listed together. Atoms beyond Ne have that basis uncontracted, and SBKJC core potentials, after Huo and Kim (Chem. Phys. Lett. 319, 576). Ionisation from those cores is left out.", "on_G₀W₀'s_levels": "The same sum, on ωB97X-D3(BJ)'s orbitals in that basis, with their binding energies from PySCF's G₀W₀ (density-fitted, by analytic continuation), and with no level moved. Each estimates a band of the photoelectron spectrum, without spin–orbit coupling, though beyond about 20 eV a real band often breaks up into satellites. Levels that DFT puts deeper than 40 eV only keep DFT's energies, and are marked so. A level's make-up is Löwdin's, in the free atoms' orbitals.", "dipole_and_polarisability": "ωB97M-V without its VV10 term, in PySCF, with all electrons in x2c-TZVPPall and diffuse functions. The polarisability is the electronic part alone, from the dipole in small static fields."}, "checks_against_measurements": ["On 13 measured peak cross sections of main-group molecules (etchants, CO2 and halides of Si, Ga, Ge and Sn), BEB on Hartree–Fock's levels is off by a mean of 1.54 Å² (20.6%), and it misses the limits that were set beforehand (20% in values, 50% in their differences, and 85% of those with the right sign). Its mean signed error is -9.8%, and its largest is 3.71 Å². Its differences between related molecules are 38% off, and 10 of the 11 that are clearly not zero have the right sign. On those 13, BEB on G₀W₀'s levels is off by 22.7%, and misses the limits too. On 7 more (alcohols, oxides of nitrogen and C2H2), which are too few to judge, the two are off by 12.5% and 20.6%, or 16.1% and 19.5% with a rough value for SiMe4.", "The rates, and the cross sections away from the peak, aren't checked.", "On 240 measured photoelectron bands up to 20 eV, of 50 small closed-shell molecules with no metal (matched in order), G₀W₀ is off by a mean of 0.24 eV (1.6%) and at most 1.0 eV, which passes the limit of 3% that was set beforehand. On 58 measured first bands of closed shells, many with heavy atoms, G₀W₀ is off by a mean of 0.15 eV (1.3%) and at most 0.5 eV, which passes the limit of 3% that was set beforehand. Radicals' aren't checked.", "On 16 measured polarisabilities (of hydrides, halides, three metallocenes and OsO4), ωB97M-V is off by a mean of 0.31 Å³ (3.6%), which passes the limit of 6% that was set beforehand, as do its trends. It had no case like this one, so this counts as unchecked."], "vertical_ionisation_energy_eV": {"ωB97M-V": 10.52, "PBE0-D3(BJ)": 10.29, "r²SCAN-D4": 10.02, "B2GP-PLYP-D3(BJ)": 10.45, "CCSD(T)": 10.54}, "Hartree–Fock_orbitals_[binding_eV,kinetic_eV,electrons]": [[11.0, 24.5, 2, "moved to the ionisation energy"], [12.2, 28.8, 2], [12.4, 37.8, 2], [12.7, 36.4, 2], [12.9, 30.5, 2], [13.1, 26.3, 2], [13.9, 26.3, 2], [14.0, 32.5, 2], [15.0, 25.9, 4], [15.0, 30.5, 2], [15.2, 36.1, 2], [17.1, 36.6, 4], [18.0, 28.0, 2], [21.2, 31.3, 2], [22.8, 33.5, 2], [25.7, 35.2, 2], [28.8, 38.6, 2], [29.4, 14.8, 2], [30.5, 14.4, 2], [37.5, 66.3, 2], [306.1, 435.9, 6], [560.2, 794.4, 2]], "BEB_cross_section_Å²": {"12 eV": 0.202, "15 eV": 1.63, "20 eV": 5.71, "30 eV": 11.7, "50 eV": 16.9, "70 eV": 18.1, "100 eV": 17.7, "200 eV": 14.0, "500 eV": 8.2, "1000 eV": 4.96}, "its_peak": {"eV": 76, "Å²": 18.1}, "BEB_rate_coefficient_for_Maxwellian_electrons_m³_per_s": {"kT = 2 eV": {"value": 2.4e-16, "with_the_methods'_highest_and_lowest_ionisation_energies": [2.4e-16, 2.8e-16]}, "kT = 3 eV": {"value": 2.5e-15, "with_the_methods'_highest_and_lowest_ionisation_energies": [2.5e-15, 2.7e-15]}, "kT = 5 eV": {"value": 1.9e-14, "with_the_methods'_highest_and_lowest_ionisation_energies": [1.9e-14, 2e-14]}, "kT = 10 eV": {"value": 1.1e-13, "with_the_methods'_highest_and_lowest_ionisation_energies": [1.1e-13, 1.2e-13]}}, "on_G₀W₀'s_levels": {"G₀W₀_levels_[binding_eV,kinetic_eV,electrons,make-up]": [[10.7, 26.1, 2, "52% Cl 3p, 23% As 4p"], [11.0, 46.9, 2, "41% O 2p, 35% Cl 3p"], [11.4, 27.8, 2, "91% Cl 3p"], [11.7, 41.2, 2, "30% O 2p, 28% Cl 3p"], [11.9, 27.6, 2, "83% Cl 3p"], [12.3, 26.2, 2, "58% Cl 3p, 20% C 2p"], [12.8, 29.1, 2, "66% Cl 3p"], [13.1, 33.5, 2, "55% C 2p, 30% H 1s"], [14.0, 32.0, 4, "36% C 2p, 22% H 1s"], [14.1, 27.3, 2, "55% C 2p, 35% H 1s"], [14.2, 24.5, 2, "46% Cl 3p, 24% C 2p"], [15.4, 34.6, 2, "38% C 2p, 29% O 2p"], [15.8, 33.2, 2, "54% C 2p"], [16.7, 29.8, 2, "33% C 2p"], [19.1, 34.0, 2, "25% C 2p, 21% H 1s"], [20.5, 31.3, 2, "26% As 4s, 23% O 2p"], [22.8, 36.1, 2, "48% C 2s, 32% H 1s"], [24.8, 14.9, 2, "90% Cl 3s"], [25.0, 39.4, 2, "51% C 2s"], [26.0, 15.2, 2, "69% Cl 3s"], [31.6, 65.1, 2, "63% O 2s"], [280.1, 435.5, 6, "99% C 1s", "DFT's"], [523.8, 793.8, 2, "100% O 1s", "DFT's"]], "BEB_cross_section_Å²": {"12 eV": 0.334, "15 eV": 2.56, "20 eV": 7.32, "30 eV": 14.1, "50 eV": 19.6, "70 eV": 20.6, "100 eV": 19.9, "200 eV": 15.6, "500 eV": 9.07, "1000 eV": 5.47}, "its_peak": {"eV": 72, "Å²": 20.6}, "BEB_rate_coefficient_for_Maxwellian_electrons_m³_per_s": {"kT = 2 eV": 3.5e-16, "kT = 3 eV": 3.4e-15, "kT = 5 eV": 2.5e-14, "kT = 10 eV": 1.4e-13}, "agreement": "Its first level, at 10.68 eV, is 1% above ωB97M-V's vertical ionisation energy without its spin–orbit shift. Its peak is 14% above that on Hartree–Fock's levels, and its rate at kT = 3 eV is 38% above theirs."}, "in_ωB97M-V": {"dipole_moment_D": 1.5, "mean_polarisability_Å³": 15.0}, "atoms_in_ωB97X-D3(BJ)_Å": "As 0.000 0.000 0.000; Cl 0.173 1.706 1.352; Cl -1.694 -0.948 1.001; C -1.664 2.958 -1.723; C -2.004 1.568 -1.210; C -3.124 0.889 -1.981; O -0.815 0.745 -1.336; H -1.354 2.911 -2.779; H -2.544 3.617 -1.646; H -0.846 3.398 -1.134; H -2.276 1.627 -0.142; H -3.322 -0.113 -1.573; H -2.851 0.789 -3.044; H -4.048 1.484 -1.911", "run_times": ["ωB97X-D3(BJ) relaxations of a neutral species, with its vibrations, and its single points in four functionals and with spin–orbit coupling, and its ions at that structure, its Hartree–Fock orbitals and its dipole in small fields, in PySCF (14 atoms): 709 s on 8 vCPUs (AMD EPYC).", "ωB97X-D3(BJ) single points of a neutral and its cation, with the neutral's Hartree–Fock orbitals and G0W0 levels, in PySCF (14 atoms): 174 s on 8 vCPUs (Intel Xeon)."]}